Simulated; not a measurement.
{"formula": "NaCaVO4", "space_group": "Cmcm", "property": "Bader charges", "method": {"name": "r²SCAN, with Bader's analysis of the density", "program": "our DFT code", "known_error": "In our tests on over 100 crystals, our DFT code's and VASP's mean charges of an element differed by 0.01 e in the median, and by about 0.3 e at most, in perchlorates, where our DFT code's match a calculation with all the electrons."}, "notes": ["A Bader charge is not an oxidation state: in a salt it's usually smaller, and in an alloy it also counts how the atoms share the space.", "Our own script averages the atoms' charges, and gives any maximum of the density on a bond between two like atoms of a non-metal or metalloid to those atoms.", "The remaining notes are on the crystal's structure and ground state.", "In a chromate or an alkali metal's vanadate, the gap in r²SCAN can be too wide, as four were by 15 to 23% in our tests."], "caution": "The crystal's structure or ground state is in some doubt; see the notes after the results.", "values": {"mean_charges_e": {"Na": 0.89, "Ca": 1.63, "V": 2.21, "O": -1.18}, "mean_basin_volumes_Å3": {"Na": 8.0, "Ca": 13.2, "V": 7.5, "O": 17.1}}, "structure": {"cell": {"a": 5.917, "b": 9.263, "c": 7.081}, "sites": [["Na", "4a", 0, 0, 0], ["Ca", "4c", 0, 0.3192, 0.25], ["V", "4c", 0, 0.6453, 0.25], ["O", "8f", 0, 0.2477, 0.5549], ["O", "8g", 0.228, 0.531, 0.25]], "relaxed_in": "r²SCAN", "starting_structure": "a calculated one from the Materials Project"}, "ground_state": {"method": "r²SCAN", "program": "our DFT code", "energy_above_hull_meV_per_atom": 92, "magnetic_order": "none"}, "notes_on_the_results": {"notes": ["The remaining notes are on the crystal's structure and ground state.", "The crystal lies 92 meV per atom above another structure of this formula, one built by analogy with a form of NaCaAsO₄, in space group Pnma."]}, "run_times": {"this_property": ["Our DFT code, r²SCAN single point with Bader charges (14 atoms, 192 k-points): 13 s on 4 vCPUs (AMD EPYC)."]}}